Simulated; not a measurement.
{"formula": "Cu2MgO4", "space_group": "I4_1/a", "property": "core-level binding energy in X-ray photoemission", "of": {"line": "O 1s"}, "method": {"name": "HSE06 without the valence electrons' spin–orbit coupling, with a core electron taken out of one atom in a supercell of 112 atoms, and the valence electrons relaxed (ΔSCF)", "program": "dft", "known_error": "In our tests without moments, this calculation in HSE06 missed 25 measured lines of B to Ti by 0.45 eV on average, mostly on the low side."}, "notes": ["The hole leaves the supercell charged. The DFT code adds 0.23 eV for its periodic images, with the electrons' permittivity of 7.6 to 12.0 that it gives in r²SCAN.", "Counted from the valence band's top, an energy tells as much of that top as of the atom's charge, and a spectrum that is counted from the Fermi level would lie higher.", "The energies are the calculation's own, with no measured line to set their scale. In the supercell, the DFT code's search for a lower state of the electrons was off. Satellites, vibrations and surfaces are left out.", "The remaining notes are on the crystal's structure and ground state.", "In our tests on oxides and fluorides of Cu or Ag that is beyond divalent, the gap in r²SCAN was typically 45 to 65% narrower than HSE06's, which may itself be too wide."], "caution": "The crystal's structure or ground state is in some doubt; see the notes after the results.", "values": {"binding_energy_from_the_valence_band_top_eV": 526.4, "counted_from": "the valence band's top"}, "structure": {"origin_choice": 2, "cell": {"a": 5.368, "c": 9.313}, "sites": [["Cu", "8c", 0, 0, 0], ["Mg", "4b", 0, 0.25, 0.625], ["O", "16f", 0.1569, 0.0468, 0.8272]], "relaxed_in": "r²SCAN", "starting_structure": "a calculated one from the Materials Project"}, "ground_state": {"method": "r²SCAN", "program": "dft", "energy_above_hull_meV_per_atom": 12, "magnetic_order": "none"}, "notes_on_the_results": {"notes": ["The same calculation in plain r²SCAN gives 527.89 eV. Part of that difference is the core's own, and alike in all of the element's crystals.", "The energies include +0.05 eV, by which a finer search of the k-points moves their zero in the ground state's own functional.", "The remaining notes are on the crystal's structure and ground state.", "The crystal's relaxation moved far from the starting structure."]}, "run_times": {"this_property": ["HSE06 single point (14 atoms, 4×4×4 k-mesh): 14 s on 16 vCPUs (AMD EPYC).", "r²SCAN DFPT permittivity and Born charges with their ground state (14 atoms, 245 k-points, further k-points of its own for the field's response): 8 s on 16 vCPUs (AMD EPYC).", "pydefect, image-charge correction: 1 s on 4 vCPUs (AMD EPYC).", "HSE06 ΔSCF core-level binding energy from a ground state and a spin-polarised core-hole run (112 atoms, 2×2×2 k-mesh): 1.7 h on 32 vCPUs (Intel Xeon).", "r²SCAN single point (14 atoms, 4×4×4 k-mesh): 3 s on 4 vCPUs (AMD EPYC).", "r²SCAN ΔSCF core-level binding energy from a ground state and a spin-polarised core-hole run (112 atoms, 2×2×2 k-mesh): 4.6 min on 16 vCPUs (AMD EPYC).", "Together these used 55 vCPU-hours."]}}